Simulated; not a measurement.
{"formula": "CaSn2Bi", "space_group": "P4/mmm", "property": "relaxed structure and formation energy", "method": {"name": "r²SCAN+rVV10", "program": "dft"}, "notes": ["A learned potential took the relaxation's first steps, and DFT finished it. No distortion of lower symmetry was looked for, except any that an order of spins or orbitals brings, so the crystal may be unstable against one.", "The values with spin–orbit coupling rest on a further run, with no atom moved. All the others leave it out.", "The hull is built from a list of measured and predicted phases of these elements, in the same method. Most of those were relaxed by a learned potential and then loosely by DFT, which in a few left the potential's cell as it was.", "Without spin–orbit coupling, which lowers free atoms of Tl, Pb, Bi and Po, the cohesive energy is too high.", "The states at the Fermi level are averaged over about 0.1 eV.", "The formation energy is relative to fcc Ca, grey Sn and rhombohedral Bi.", "Our list of phases has no other structure of this formula, so none was compared."], "values": {"formation_energy_eV_per_atom": -0.395, "energy_above_hull_meV_per_atom": 74, "cohesive_energy_eV_per_atom": 3.32, "band_gap_eV": 0.0, "states_at_fermi_level_per_eV_per_atom": 0.57, "unenhanced_sommerfeld_coefficient_mJ_per_K2_per_mol_of_atoms": 1.33, "density_g_per_cm3": 7.29, "volume_Å3_per_atom": 27.72, "magnetic_order": "none", "formation_energy_with_spin_orbit_eV_per_atom": -0.392, "band_gap_with_spin_orbit_eV": 0.0, "states_at_fermi_level_with_spin_orbit_per_eV_per_atom": 0.57, "dimensions_of_bonding": 3, "is_polar": false, "nearest_neighbours_Å": {"Ca–Bi": 3.31, "Sn–Sn": 3.31}, "neighbours": {"Ca": "4 Bi at 3.31 Å and 8 Sn at 3.45 Å [cuboctahedron]", "Sn": "4 Sn at 3.31 Å, 4 Ca at 3.45 Å and 4 Bi at 3.45 Å", "Bi": "4 Ca at 3.31 Å and 8 Sn at 3.45 Å [cuboctahedron]"}, "lowest_mixture_of_other_formulas": [{"formula": "Sn", "share_of_atoms": 0.5}, {"formula": "Ca11Bi10", "space_group": "I4/mmm", "share_of_atoms": 0.438, "formation_energy_eV_per_atom": -0.98, "structure_is_from": "the Materials Project"}, {"formula": "CaBi2", "space_group": "Cmcm", "share_of_atoms": 0.062, "formation_energy_eV_per_atom": -0.641, "structure_is_from": "the Materials Project"}], "energy_above_that_mixture_meV_per_atom": 74}, "structure": {"cell": {"a": 4.678, "c": 5.066}, "sites": [["Ca", "1a", 0, 0, 0], ["Sn", "2e", 0, 0.5, 0.5], ["Bi", "1c", 0.5, 0.5, 0]], "relaxed_in": "r²SCAN+rVV10", "before_relaxation": {"source": "a calculated one from the Alexandria database", "space_group": "P4/mmm", "cell": {"a": 4.747, "c": 5.087}, "sites": [["Ca", "1a", 0, 0, 0], ["Sn", "2e", 0, 0.5, 0.5], ["Bi", "1c", 0.5, 0.5, 0]]}}, "notes_on_the_results": {"notes": ["The relaxed crystal is itself among the listed phases, one from Alexandria.", "No moments survive from a start with parallel spins."], "on_the_method": {"known_error": "On compounds with a large volume per atom in our tests, it missed measured formation enthalpies by 0.06 eV per atom and volumes by 1.7% on average. Its competing phases and elements may have used any of our builds. Put on one zero, their energies agreed within 0.13 meV per atom in nine of ten, but about one magnetic run in fifty ended in another state."}}, "run_times": {"relaxation_and_ground_state": ["The learned potential PET-MAD, first guess at the structure, which DFT may not use (4 atoms): 11 s on 4 vCPUs (AMD EPYC).", "r²SCAN+rVV10 single point, 3 runs (4 atoms): from 7 s (288 k-points, light settings) to 10 s (288 k-points, spin-polarised, light settings) on 4 vCPUs, summing to 27 s.", "r²SCAN+rVV10 relaxation (4 atoms, 320 k-points, 4 steps): 13 s on 4 vCPUs (AMD EPYC).", "r²SCAN+rVV10 relaxation (4 atoms, 1,764 k-points, 5 steps): 11 s on 16 vCPUs (AMD EPYC).", "r²SCAN+rVV10 single point with band energies (4 atoms, 392 k-points, bands at 193 k-points): 10 s on 4 vCPUs (AMD EPYC).", "r²SCAN+rVV10 single point with density of states (4 atoms, 1,296 k-points): 20 s on 4 vCPUs (AMD EPYC).", "r²SCAN+rVV10+SOC single point with density of states (4 atoms, 1,296 k-points): 18 s on 16 vCPUs (AMD EPYC).", "Together these used 13 vCPU-minutes."]}}